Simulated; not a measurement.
{"formula": "Ba2GeTe2F2", "space_group": "P-4m2", "property": "large polarons", "method": {"name": "r²SCAN+rVV10, by Fröhlich's model and Feynman's solution of it, from the band masses, the Born charges and the vibrations at Γ, with the response to a field in r²SCAN", "program": "dft", "known_error": "In our tests on six simple semiconductors and halides, the electrons' coupling lay within 20% of the value that follows from measurements in five (listed by Devreese, arXiv:cond-mat/0004497) and was half of it in CuCl (whose measured phonon we took from memory), and holes, edges of d or f bands and compounds of Pb, Bi or Po weren't tested."}, "notes": ["Spin–orbit coupling is left out. Where an edge is made of the levels of Te, other than s levels, it can change that carrier's mass severalfold, and the other values change with the mass.", "Masses are in electron masses, at the polar phonons' energy from each band edge, and α is the Fröhlich coupling. The model leaves out short-range forces, which can trap a carrier whatever its α.", "Here k is in the reciprocal vectors of the cell that is given.", "The remaining notes are on the crystal's structure and ground state.", "Without spin–orbit coupling, a narrow gap in r²SCAN+rVV10 of a compound of Sb, Te, Hg or Tl can be too wide as well as too narrow.", "With spin–orbit coupling a gap in r²SCAN+rVV10 is usually too narrow, so it needn't be nearer the real one than the gap without."], "caution": "Some of these results are doubtful; see the notes after them.", "structure": {"cell": {"a": 4.481, "c": 10.038}, "sites": [["Ba", "2g", 0, 0.5, 0.3584], ["Ge", "1a", 0, 0, 0], ["Te", "2g", 0, 0.5, 0.8158], ["F", "1c", 0.5, 0.5, 0.5], ["F", "1d", 0, 0, 0.5]], "relaxed_in": "r²SCAN+rVV10", "starting_structure": "a calculated one from the Open Quantum Materials Database"}, "values": {"electron_frohlich_coupling": 1.5, "electron_polaron_binding_meV": 33, "electron_polaron_mass_m_e": 0.42, "hole_frohlich_coupling": 2.3, "hole_polaron_binding_meV": 52, "hole_polaron_mass_m_e": 1.2, "mean_longitudinal_polar_phonon_meV": 21}, "ground_state": {"method": "r²SCAN+rVV10", "program": "dft", "energy_above_hull_meV_per_atom": 97, "magnetic_order": "none"}, "notes_on_the_results": {"notes": ["ε∞ is 6.47 and ε₀ is 16.2, and 1/ε∞ − 1/ε₀, as a mean over directions, is 0.0944. The longitudinal polar modes that screen most lie between 9 and 38 meV. One mean stands for them only roughly.", "Electrons, at Z: the conductivity mass is 0.31, and α uses ⟨√m⟩² = 0.34. Summed over the polar modes, α is 1.50, and with a mean phonon of 22 meV the length √(ħ/2mω) is 22.5 Å. The polaron is bound by 33.3 meV, and its mass is 0.42. With the band's anisotropy, the coupling is taken to add to the polaron's mass as α = 1.66 would in a round band. By direction and band, the masses run from about 0.23 to 1.0 or more, so one mass stands for them only roughly.", "Holes, at a point near k = (0.19, 0.19, 0): the conductivity mass is 0.69, and α uses ⟨√m⟩² = 0.81. Summed over the polar modes, α is 2.30, and with a mean phonon of 22 meV the length √(ħ/2mω) is 14.7 Å. The polaron is bound by 52.0 meV, and its mass is 1.2. With the band's anisotropy, the coupling is taken to add to the polaron's mass as α = 2.70 would in a round band. By direction and band, the masses run from about 0.39 to 3.2 or more, so one mass stands for them only roughly.", "In this method a strain lowers the structure's energy, so it is mechanically unstable, and these values are for it undistorted.", "With so narrow a calculated gap, ε∞ and a light band's mass can be far off, and the polarons' values with them."]}, "run_times": {"this_property": ["r²SCAN+rVV10 finite-difference Γ-point phonons with their ground state (7 atoms, 100 k-points): 68 s on 16 vCPUs (Intel Xeon).", "r²SCAN DFPT permittivity and Born charges with their ground state (7 atoms, 100 k-points, further k-points of its own for the field's response): 20 s on 16 vCPUs (Intel Xeon).", "r²SCAN+rVV10 single point with band energies, 3 runs (7 atoms, 100 k-points): from 4 s (bands at 1 k-point) to 11 s (bands at 92 k-points) on 4 vCPUs (AMD EPYC), summing to 25 s.", "Together these used 25 vCPU-minutes."]}}